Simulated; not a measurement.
{"formula": "LiYbNb2O6F", "space_group": "I-4m2", "property": "relaxed structure and formation energy", "method": {"name": "r²SCAN", "program": "dft", "known_error": "On oxides and halides in our tests, it missed measured formation enthalpies by 0.07 eV per atom and volumes by 1% on average. Its competing phases and elements may have used any of our builds. Put on one zero, their energies agreed within 0.13 meV per atom in nine of ten, but about one magnetic run in fifty ended in another state."}, "notes": ["A learned potential took the relaxation's first steps, and DFT finished it. No distortion of lower symmetry was looked for, except any that an order of spins or orbitals brings, so the crystal may be unstable against one.", "The values with spin–orbit coupling rest on a further run, with no atom moved and the spins started along c. All the others leave it out.", "The hull is built from a list of measured and predicted phases of these elements, in the same method. Most of those were relaxed by a learned potential and then loosely by DFT, which in a few left the potential's cell as it was.", "In our tests the cohesive energies of 22 transition metals missed by 0.4 eV per atom on average, and a compound carries its elements' errors in proportion.", "The states at the Fermi level are averaged over about 0.1 eV.", "A label such as O1 counts that element's sites, in the structure's order.", "Our list of phases has no other structure of this formula, so none was compared.", "r²SCAN binds trivalent Yb too weakly, by about 0.6 eV for each Yb atom beyond its usual error, and divalent YbCl₂ by 0.4, in our tests against measurement. It also puts Yb's filled 4f levels too high, which narrows the gap of a compound of divalent Yb or closes it.", "r²SCAN can give a metal moments that are too large, or that the real one lacks, and can choose the wrong order."], "caution": "Some of these results are doubtful; see the notes after them.", "values": {"formation_energy_eV_per_atom": -3.061, "energy_above_hull_meV_per_atom": 90, "cohesive_energy_eV_per_atom": 6.19, "band_gap_eV": 0.0, "states_at_fermi_level_per_eV_per_atom": 0.51, "unenhanced_sommerfeld_coefficient_mJ_per_K2_per_mol_of_atoms": 1.19, "density_g_per_cm3": 5.51, "volume_Å3_per_atom": 13.17, "magnetic_order": "ferromagnetic", "kind_of_order_is_decided_in_this_method": false, "net_moment_μB_per_formula_unit": 0.35, "formation_energy_with_spin_orbit_eV_per_atom": -3.062, "band_gap_with_spin_orbit_eV": 0.0, "states_at_fermi_level_with_spin_orbit_per_eV_per_atom": 0.54, "dimensions_of_bonding": 3, "is_polar": false, "nearest_neighbours_Å": {"Nb–O": 1.77, "Li–O": 2.11, "Nb–F": 2.29, "Yb–O": 2.56}, "neighbours": {"Li": "4 O at 2.11 Å [LiO₄, with angles of 101 and 129°]", "Yb": "8 O (4 at 2.56 and 4 at 2.58 Å) and 4 F at 2.70 Å [YbO₈F₄ cuboctahedron]", "Nb": "5 O (1 at 1.77, 2 at 1.99 and 2 at 2.00 Å) and 1 F at 2.29 Å [NbO₅F octahedron, uneven bonds, angles 73 to 107°]", "O1 and O2": "2 Nb at 1.99 to 2.00 Å (146 to 148° apart) and 2 Yb at 2.56 to 2.58 Å", "O3": "1 Nb at 1.77 Å and 2 Li at 2.11 Å", "F": "2 Nb at 2.29 Å (180° apart) and 4 Yb at 2.70 Å"}, "shortest_distances_of_other_pairs_Å": {"Li–Nb": 3.29, "Yb–Nb": 3.54, "Li–Li": 3.82, "Yb–Yb": 3.82, "Nb–Nb": 3.82}, "lowest_mixture_of_other_formulas": [{"formula": "YbNb2O6", "space_group": "Pnma", "share_of_atoms": 0.818, "formation_energy_eV_per_atom": -3.146, "structure_is_by_analogy": true}, {"formula": "LiF", "space_group": "Fm-3m", "share_of_atoms": 0.182, "formation_energy_eV_per_atom": -3.171, "structure_is_from": "the Materials Project"}], "energy_above_that_mixture_meV_per_atom": 90}, "structure": {"cell": {"a": 3.818, "c": 19.876}, "sites": [["Li", "2a", 0, 0, 0], ["Yb", "2c", 0, 0.5, 0.25], ["Nb", "4f", 0, 0.5, 0.6348], ["O", "4e", 0, 0, 0.1624], ["O", "4e", 0, 0, 0.3357], ["O", "4f", 0, 0.5, 0.5456], ["F", "2d", 0, 0.5, 0.75]], "relaxed_in": "r²SCAN", "before_relaxation": {"source": "a calculated one from the Alexandria database", "space_group": "I-4m2", "cell": {"a": 3.832, "c": 20.297}, "sites": [["Li", "2a", 0, 0, 0], ["Yb", "2c", 0, 0.5, 0.25], ["Nb", "4f", 0, 0.5, 0.6357], ["O", "4e", 0, 0, 0.1629], ["O", "4e", 0, 0, 0.3355], ["O", "4f", 0, 0.5, 0.5467], ["F", "2d", 0, 0.5, 0.75]]}}, "notes_on_the_results": {"notes": ["Through its 4 O, Li shares corners with 4 Li (Li–O–Li 129°) and 4 Nb. Through its 8 O and 4 F, Yb shares faces with 4 Yb and 8 Nb, and corners with 4 Yb. Through its 5 O and 1 F, Nb shares faces with 4 Yb, and corners with 2 Li and 5 Nb (Nb–O/F–Nb 146 to 180°).", "The formation energy is relative to bcc Li, fcc Yb, bcc Nb, O₂ molecules and F₂ molecules.", "The magnetic order is undecided, since the lowest states are too close to rank with confidence.", "With an open 4f shell on Yb, the crystal may really have a gap: in our tests r²SCAN left none in NaYbS₂, to which HSE06 gave 2.2 eV.", "Spin–orbit coupling takes its largest spin moment from 0.30 to 0.20 μB."]}, "run_times": {"relaxation_and_ground_state": ["The learned potential PET-MAD, first guess at the structure, which DFT may not use (11 atoms): 15 s on 4 vCPUs (AMD EPYC).", "r²SCAN single point, 13 runs: from 9 s (11 atoms, 128 k-points, light settings) to 45 s (22 atoms, 64 k-points, spin-polarised, light settings) on 4 vCPUs (Intel Xeon), summing to 4.7 min.", "r²SCAN single point, 6 runs (spin-polarised): from 16 s (22 atoms, 64 k-points, light settings) to 36 s (22 atoms, 392 k-points) on 16 vCPUs (Intel Xeon), summing to 2.5 min.", "r²SCAN relaxation, 2 runs (11 atoms, 256 k-points, spin-polarised): 12 s (7 steps) and 54 s (8 steps) on 16 vCPUs (Intel Xeon).", "r²SCAN single point with band energies (11 atoms, 675 k-points, bands at 157 k-points, spin-polarised): 28 s on 16 vCPUs (Intel Xeon).", "r²SCAN single point with density of states (11 atoms, 144 k-points, 1,152-point k-mesh for the density of states, spin-polarised): 19 s on 16 vCPUs (Intel Xeon).", "r²SCAN+SOC single point with density of states (11 atoms, 144 k-points, 1,152-point k-mesh for the density of states): 44 s on 16 vCPUs (Intel Xeon).", "Together these used 1.7 vCPU-hours."]}}